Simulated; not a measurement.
{"formula": "C6H4BrNO3", "space_group": "P2_1/c", "property": "refractive index and optical absorption", "method": {"name": "r²SCAN+rVV10 by independent particles, moved to HSE06's gap, without excitons, local fields, phonons or spin–orbit coupling", "program": "dft", "known_error": "In our tests on three crystals of molecules or rare-gas atoms the refractive index was 6 to 9% too high, partly because their relaxed cells are denser than the measured ones."}, "notes": ["Local fields, which are strong in a molecule or a molecular ion, would lower the index most along its bonds, and can halve the birefringence, though they hardly changed a carbonate's.", "The onsets rest on HSE06's gap, which is too narrow in such crystals, and leave out excitons, which lower a real edge and so take back much of that error, or reverse it. In our two tests, that gap lay 0.3 and 0.4 eV above the measured edge of absorption.", "Coordinates of k are in the reciprocal axes of the conventional cell."], "caution": "The crystal's structure or ground state is in some doubt; see the notes after the results.", "structure": {"cell": {"a": 7.003, "b": 10.728, "c": 9.633, "beta": 106.72}, "sites": [["C", "4e", 0.0532, 0.103, 0.2247], ["C", "4e", 0.0631, 0.512, 0.7883], ["C", "4e", 0.1967, 0.0019, 0.4279], ["C", "4e", 0.2597, 0.1243, 0.4413], ["C", "4e", 0.3849, 0.1887, 0.5593], ["C", "4e", 0.4257, 0.188, 0.063], ["H", "4e", 0.018, 0.094, 0.7597], ["H", "4e", 0.2425, 0.5676, 1.0122], ["H", "4e", 0.3742, 0.1214, 0.9763], ["H", "4e", 0.4473, 0.1329, 0.6556], ["O", "4e", 0.1698, 0.1872, 0.3137], ["O", "4e", 0.3712, 0.7007, 0.2021], ["O", "4e", 0.435, 0.5192, 0.3059], ["N", "4e", 0.4539, 0.6345, 0.3079], ["Br", "4e", 0.0926, 0.6592, 0.4555]], "relaxed_in": "r²SCAN+rVV10", "starting_structure": "a measured one from the Crystallography Open Database"}, "values": {"refractive_index_at_long_wavelengths": 2.07, "electronic_permittivity": 4.29, "refractive_index_at_589_nm": 2.6, "refractive_index_at_589_nm_by_polarisation": {"at 30° from a": 1.57, "along b": 2.58, "at 46° from c": 3.34}, "birefringence_at_long_wavelengths": 0.884, "birefringence_at_589_nm": 1.763, "abbe_number": null, "onset_of_direct_absorption_at_1_per_μm_eV": 2.31, "onset_above_band_gap_eV": 0.05, "onset_of_direct_absorption_at_10_per_μm_eV": 2.4, "direct_absorption_at_589_nm_per_μm": 0, "efficiency_of_an_ideal_solar_cell_0.5_μm_thick_by_direct_absorption_percent": 15.3}, "ground_state": {"method": "r²SCAN+rVV10", "program": "dft", "energy_above_hull_meV_per_atom": 561, "magnetic_order": "none"}, "notes_on_the_results": {"notes": ["Every transition is moved up by 0.58 eV, which makes the least direct gap 2.26 eV, as in HSE06. That is also its band gap.", "The transition across r²SCAN+rVV10's least direct gap, at the zone-boundary point k = (0.5, 0, 0), is forbidden or nearly so: its Kane energy 2|p|²/m is under 0.01 eV. The first transition at that point whose mean Kane energy is 1 eV or more lies 0.21 eV higher.", "Some polarisation reaches 1 per μm at 2.28 eV, and at 2.66 eV all of them do, a spread of 0.38 eV. The first polarisation lies at 53° from c and the last at 32° from a, 86° apart.", "Up to 9 eV, the mean ε₂, smoothed by 0.1 eV, has peaks of 9.5 at 2.8 eV, 1.9 at 4.7 eV and 2.4 at 6.5 eV.", "The mean index rises by 0.5850 from 656 to 486 nm, for an Abbe number of 2.7, which doesn't count, since the crystal absorbs at or near those wavelengths.", "Sunlight (AM1.5G) offers 9.7 mA/cm² above the band gap of 2.26 eV, of which a film 500 nm thick on a mirror, with no reflection at its front, absorbs 8.5. With only the radiative loss of a perfect absorber with that gap, a film's efficiency would be 15.3%.", "The remaining notes are on the crystal's structure and ground state.", "Its volume ends 8% smaller than in the measured structure from which it began. The calculation leaves out thermal and zero-point expansion.", "In our tests on crystals of molecules, so narrow a gap in r²SCAN+rVV10 was typically 25 to 40% narrower than HSE06's, which may itself be too narrow."]}, "run_times": {"this_property": ["HSE06 single point with band energies (60 atoms, 20 k-points, bands at 7 k-points): 36 s on 32 vCPUs (AMD EPYC).", "r²SCAN+rVV10 single point with independent-particle optics (60 atoms, 36 k-points, 274 bands, k·p interpolation between the k-points): 49 s on 16 vCPUs (AMD EPYC).", "r²SCAN+rVV10 single point with independent-particle optics (60 atoms, 36 k-points, 1 k-point for the optics, 81 empty bands): 32 s on 16 vCPUs (AMD EPYC).", "Together these used 41 vCPU-minutes."]}}